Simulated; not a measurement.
{"material": "amorphous SiO₂/largely crystalline HfO₂ with an oxide layer of Sc", "family": "dipole layers between amorphous silica and largely crystalline hafnia", "design": {"dopant": "Sc", "codopant": null, "share": 50}, "added_cations_1e14_per_cm2": {"Sc": 7.26}, "method": "Learned potentials made this structure. NEP89 quenched the two films, and PET-MAD relaxed them, and then, with every mass set to 25 u, melted the middle of the stack at 5000 K, held it at 3200 K for 4.5 ps, cooled it to 1400 K in 9 ps and then to 100 K, and relaxed it. r²SCAN at 500 eV (PAW, Γ point, dipole correction) then relaxed it for up to 12 steps, towards 0.12 eV/Å. Atoms tagged 0 stayed where the potentials put them, and those tagged 2 moved as one body. The undoped stacks' and crystalline oxides' values were calculated beforehand in the DFT code, with the same PAW files. A threshold shift is the vacuum step of a blank, which is the same stack with a layer of HfO₂, less this stack's.", "check_against_measurements": "This method missed its check: for six elements, differences between mean shifts were 0.32 V off, where 0.25 was allowed and predicting no change gives 0.44. That supports a large change's direction, and not its size. The other quantities are unchecked. Measured with Sc alone, in other stacks: −0.05 V for a whole film of its oxide, with fixed charge taken out (Adachi et al., ECS Transactions 11(4), 157, 2007).", "limits": "There is no silicon channel, gate metal or fixed charge, and the layer was put at the interface by hand. The potentials have no explicit long-range electrostatics. PET-MAD's energies favour large dipoles more than r²SCAN's do, so it probably exaggerates differences between layers. The slab's free faces can set its gap. The melt's height is fixed by an assumed volume for each oxide, which the added thickness mostly repeats.", "note": "This is one small glass. Its step scatters from glass to glass by 0.6 to 1.2 V, depending on the layer, so only the mean of many is a prediction. A state's shares are as the DFT code divides it among the atoms, and another division would give other shares.", "zero_of_the_shifts": "The blank only adds HfO₂ to HfO₂, which should shift nothing, yet its vacuum step lies 0.26 ± 0.05 V from that of the stack with no layer, for an unknown cause. So the zero of these shifts is unsure by about that much, and those from the blank were mostly more negative than the measured ones. This layer's mean shift is negative from the blank and positive from the stack with no layer, so the calculation doesn't show which way it moves a threshold.", "threshold_shift_of_all_cells_V": {"mean": -0.062, "standard_error": 0.065, "cells": 127, "mean_from_the_stack_with_no_layer": 0.209}, "r2SCAN": {"vacuum_step_hafnia_less_silica_eV": -2.478, "slab_gap_eV": 3.545, "highest_filled_state_shares": {"O": 0.95, "Si": 0.04, "Hf": 0.0, "Sc": 0.01}, "lowest_empty_state_shares": {"O": 0.41, "Si": 0.0, "Hf": 0.53, "Sc": 0.06}, "threshold_shift_V": 0.092, "largest_force_left_eV_per_angstrom": 0.102, "dopants": {"Sc": {"effective_coordination_number": 4.87, "oxygen_bond_angstrom": 2.076, "share_of_its_oxygens_on_Si": 0.45, "share_of_its_oxygens_on_Hf": 0.62}}, "Si_O_Si_bridges": 40, "oxygens_on_one_Si": 16, "O_O_bonds": 0}, "structure_from_the_learned_potentials": {"cell_angstrom": [10.5, 10.5, 29.0], "elements": "O Si Si Si O O O Si O O O Si Si O Si O Si Si Si O Si O O Si O O O Si Si O O O O O Si O O Si O O Si O O O O Si O O Si O O O O Si O Si O O O Si Si O O Si O O O O O O O O Hf O O Hf O O O O Hf O O Hf Hf O Hf O O O Hf O Hf O O O O O Hf O Hf O O O Hf O O Hf O O Hf Hf O O Hf O O O O Hf Hf O O O O Hf O Hf O O Hf O O O Hf O O O Hf O Hf O O Hf O Sc O O O O Sc Sc Sc O Sc Sc Sc O Sc O O O O O", "tags": "11100011111001000110111001011001110001011000001100101011000001110010000121212211121221122211111221212111221211112122221122111122221211222222112111111111111111111111", "positions_angstrom": [[1.633, 1.29, 16.158], [3.148, 3.828, 11.47], [6.334, 7.444, 9.352], [1.159, 3.825, 6.129], [6.919, 7.622, 6.145], [6.469, 1.469, 6.366], [10.169, 4.303, 10.143], [9.034, 3.754, 11.182], [3.466, 9.886, 15.354], [7.612, 0.468, 11.471], [5.47, 8.615, 10.028], [8.874, 3.632, 6.454], [10.361, 4.846, 8.63], [5.207, 0.936, 16.356], [3.841, 4.795, 5.933], [1.033, 4.197, 7.716], [7.846, 0.888, 7.044], [8.226, 1.135, 10.146], [4.62, 9.991, 10.078], [4.77, 3.497, 5.534], [6.964, 5.976, 12.132], [9.851, 0.866, 10.205], [3.887, 9.914, 11.576], [8.081, 8.376, 7.028], [1.217, 0.791, 8.366], [5.75, 5.124, 12.93], [1.856, 8.238, 7.546], [5.273, 3.649, 13.469], [0.498, 10.458, 9.541], [8.982, 2.022, 6.748], [10.392, 9.069, 8.998], [2.921, 5.344, 12.122], [2.263, 8.018, 12.309], [8.224, 4.972, 11.896], [2.26, 1.358, 7.263], [3.602, 4.779, 7.532], [3.718, 9.927, 8.756], [2.204, 10.292, 16.239], [2.317, 4.683, 5.34], [8.067, 2.769, 10.328], [5.105, 10.142, 15.352], [7.567, 8.204, 8.588], [1.594, 2.268, 6.114], [10.159, 4.002, 5.503], [4.715, 6.122, 5.611], [6.066, 3.047, 6.417], [1.196, 6.335, 13.976], [5.351, 0.883, 10.248], [0.318, 7.854, 8.022], [0.245, 6.421, 8.796], [1.517, 9.98, 10.67], [8.157, 9.908, 6.487], [5.621, 10.41, 13.881], [4.162, 3.597, 8.474], [9.645, 2.921, 12.467], [2.55, 6.612, 13.072], [7.372, 3.883, 5.893], [3.384, 2.216, 8.075], [7.768, 0.681, 8.629], [3.17, 9.232, 7.38], [5.41, 7.195, 6.621], [3.81, 4.003, 9.995], [6.642, 6.443, 10.595], [2.339, 9.623, 11.999], [5.585, 6.609, 8.136], [2.811, 0.039, 6.487], [1.631, 3.285, 14.384], [9.612, 7.793, 6.901], [8.996, 4.578, 7.777], [4.389, 8.449, 6.689], [5.712, 3.369, 7.989], [3.62, 6.916, 14.314], [4.326, 10.477, 23.231], [6.42, 5.632, 16.063], [5.798, 10.478, 21.846], [3.384, 0.027, 19.64], [3.033, 8.735, 23.603], [8.318, 6.976, 21.652], [9.921, 10.311, 17.77], [7.114, 5.252, 20.023], [9.981, 1.647, 16.754], [8.321, 3.477, 21.653], [1.851, 5.326, 19.92], [4.326, 3.478, 23.234], [6.91, 5.23, 22.137], [7.979, 1.883, 16.318], [0.889, 1.964, 13.123], [5.793, 6.979, 21.844], [0.227, 1.727, 23.654], [0.226, 8.729, 23.656], [6.293, 1.875, 17.704], [1.839, 7.067, 17.974], [0.945, 5.051, 18.027], [7.23, 1.818, 19.916], [2.206, 3.428, 18.027], [3.072, 10.479, 21.645], [5.474, 8.726, 23.659], [1.906, 8.771, 19.995], [9.578, 3.477, 23.234], [4.501, 3.687, 14.859], [1.659, 5.232, 22.132], [9.528, 1.919, 18.917], [4.312, 3.005, 12.31], [4.635, 1.508, 19.199], [1.663, 1.73, 22.13], [0.542, 6.981, 21.841], [4.855, 3.504, 17.72], [6.913, 1.728, 22.139], [4.478, 8.81, 19.502], [10.301, 3.646, 16.904], [8.472, 6.942, 19.626], [8.515, 3.49, 19.579], [5.798, 3.479, 21.847], [9.631, 5.241, 19.128], [1.662, 8.73, 22.129], [0.547, 10.479, 21.84], [0.224, 5.229, 23.656], [5.471, 5.229, 23.66], [9.718, 8.514, 19.473], [3.472, 3.257, 19.498], [9.576, 6.978, 23.233], [8.324, 10.472, 21.653], [4.653, 6.902, 17.894], [10.284, 6.192, 16.505], [4.395, 5.155, 19.695], [8.492, 10.487, 19.395], [3.07, 3.48, 21.65], [9.58, 10.476, 23.233], [8.284, 5.23, 23.607], [8.287, 1.73, 23.608], [0.79, 8.85, 18.275], [3.03, 5.234, 23.603], [7.427, 3.83, 17.905], [7.003, 10.429, 18.118], [6.911, 8.728, 22.137], [3.066, 6.988, 21.647], [0.545, 3.48, 21.841], [3.034, 1.731, 23.602], [4.323, 6.98, 23.232], [5.474, 1.728, 23.659], [3.325, 6.951, 19.498], [2.161, 1.68, 20.083], [8.284, 8.728, 23.61], [5.816, 5.264, 18.175], [1.2, 8.984, 16.134], [5.849, 0.939, 12.197], [8.825, 4.441, 14.811], [7.049, 7.142, 13.239], [1.767, 0.146, 13.116], [7.402, 6.893, 17.97], [8.309, 2.597, 14.318], [0.336, 4.749, 14.975], [5.738, 6.925, 14.736], [7.231, 8.669, 19.984], [2.006, 7.074, 15.75], [8.4, 5.264, 16.551], [2.964, 3.268, 16.015], [1.845, 2.908, 11.602], [6.014, 8.535, 18.142], [2.112, 5.117, 16.217], [2.449, 10.129, 17.882], [5.722, 8.739, 15.986], [9.976, 1.559, 14.672], [6.524, 2.606, 13.39]]}, "structure_after_r2SCAN": {"cell_angstrom": [10.5, 10.5, 29.0], "elements": "O Si Si Si O O O Si O O O Si Si O Si O Si Si Si O Si O O Si O O O Si Si O O O O O Si O O Si O O Si O O O O Si O O Si O O O O Si O Si O O O Si Si O O Si O O O O O O O O Hf O O Hf O O O O Hf O O Hf Hf O Hf O O O Hf O Hf O O O O O Hf O Hf O O O Hf O O Hf O O Hf Hf O O Hf O O O O Hf Hf O O O O Hf O Hf O O Hf O O O Hf O O O Hf O Hf O O Hf O Sc O O O O Sc Sc Sc O Sc Sc Sc O Sc O O O O O", "tags": "11100011111001000110111001011001110001011000001100101011000001110010000121212211121221122211111221212111221211112122221122111122221211222222112111111111111111111111", "positions_angstrom": [[1.968, 1.237, 15.938], [3.313, 3.79, 11.43], [6.35, 7.431, 9.334], [1.159, 3.825, 6.129], [6.919, 7.622, 6.145], [6.469, 1.469, 6.366], [10.269, 4.25, 10.12], [9.125, 3.704, 11.125], [3.827, 9.848, 15.131], [7.707, 0.453, 11.442], [5.484, 8.592, 10.026], [8.874, 3.632, 6.454], [10.361, 4.846, 8.63], [5.576, 0.859, 16.22], [3.841, 4.795, 5.933], [1.033, 4.197, 7.716], [7.846, 0.888, 7.044], [8.281, 1.127, 10.11], [4.714, 10.015, 10.001], [4.77, 3.497, 5.534], [7.138, 5.971, 12.042], [9.904, 0.88, 10.196], [4.002, 10.038, 11.511], [8.081, 8.376, 7.028], [1.217, 0.791, 8.366], [5.93, 5.143, 12.872], [1.856, 8.238, 7.546], [5.502, 3.651, 13.387], [0.524, 10.447, 9.53], [8.982, 2.022, 6.748], [10.392, 9.069, 8.998], [3.094, 5.303, 12.044], [2.52, 8.001, 12.105], [8.375, 4.951, 11.833], [2.26, 1.358, 7.263], [3.602, 4.779, 7.532], [3.718, 9.927, 8.756], [2.561, 10.244, 16.003], [2.317, 4.683, 5.34], [8.107, 2.76, 10.298], [5.46, 10.099, 15.185], [7.567, 8.204, 8.588], [1.594, 2.268, 6.114], [10.159, 4.002, 5.503], [4.715, 6.122, 5.611], [6.066, 3.047, 6.417], [1.44, 6.377, 13.813], [5.482, 0.889, 10.119], [0.318, 7.854, 8.022], [0.245, 6.421, 8.796], [1.563, 10.004, 10.665], [8.157, 9.908, 6.487], [5.967, 10.384, 13.725], [4.162, 3.597, 8.474], [9.797, 2.852, 12.36], [2.79, 6.627, 12.913], [7.372, 3.883, 5.893], [3.384, 2.216, 8.075], [7.768, 0.681, 8.629], [3.17, 9.232, 7.38], [5.41, 7.195, 6.621], [3.961, 4.035, 9.987], [6.723, 6.414, 10.539], [2.489, 9.62, 11.913], [5.585, 6.609, 8.136], [2.811, 0.039, 6.487], [1.844, 3.217, 14.154], [9.612, 7.793, 6.901], [8.996, 4.578, 7.777], [4.389, 8.449, 6.689], [5.712, 3.369, 7.989], [3.879, 6.92, 14.136], [4.839, 10.426, 22.994], [6.771, 5.573, 15.877], [6.312, 10.427, 21.61], [3.825, -0.021, 19.39], [3.547, 8.683, 23.367], [8.832, 6.925, 21.415], [10.341, 10.267, 17.579], [7.588, 5.207, 19.803], [10.355, 1.596, 16.553], [8.835, 3.426, 21.416], [2.316, 5.27, 19.689], [4.84, 3.426, 22.997], [7.424, 5.179, 21.901], [8.337, 1.821, 16.163], [1.053, 1.867, 12.942], [6.307, 6.927, 21.607], [0.74, 1.676, 23.418], [0.74, 8.677, 23.42], [6.712, 1.811, 17.525], [2.258, 7.012, 17.745], [1.365, 4.991, 17.81], [7.7, 1.765, 19.691], [2.665, 3.396, 17.797], [3.586, 10.427, 21.409], [5.987, 8.675, 23.423], [2.374, 8.728, 19.76], [10.092, 3.426, 22.998], [4.766, 3.668, 14.79], [2.173, 5.181, 21.896], [9.992, 1.87, 18.716], [4.498, 2.991, 12.268], [5.095, 1.439, 19.032], [2.177, 1.678, 21.894], [1.056, 6.93, 21.605], [5.342, 3.435, 17.62], [7.427, 1.676, 21.903], [4.932, 8.771, 19.259], [10.728, 3.58, 16.697], [8.929, 6.888, 19.391], [8.978, 3.445, 19.337], [6.312, 3.427, 21.61], [10.093, 5.186, 18.936], [2.176, 8.679, 21.893], [1.061, 10.428, 21.604], [0.738, 5.178, 23.42], [5.985, 5.178, 23.423], [10.184, 8.44, 19.261], [3.938, 3.215, 19.267], [10.089, 6.927, 22.997], [8.838, 10.42, 21.417], [5.073, 6.847, 17.668], [10.648, 6.156, 16.323], [4.847, 5.133, 19.502], [8.94, 10.428, 19.172], [3.584, 3.429, 21.413], [10.094, 10.424, 22.996], [8.798, 5.179, 23.371], [8.8, 1.679, 23.372], [1.223, 8.8, 18.062], [3.544, 5.183, 23.366], [7.884, 3.808, 17.685], [7.444, 10.362, 17.916], [7.425, 8.677, 21.9], [3.58, 6.936, 21.411], [1.059, 3.429, 21.605], [3.548, 1.68, 23.366], [4.836, 6.928, 22.995], [5.988, 1.676, 23.423], [3.772, 6.908, 19.254], [2.622, 1.636, 19.843], [8.798, 8.676, 23.373], [6.25, 5.215, 17.98], [1.553, 8.946, 15.93], [5.953, 0.982, 12.078], [9.152, 4.353, 14.655], [7.294, 7.138, 13.13], [1.943, 0.07, 13.101], [7.833, 6.847, 17.747], [8.559, 2.515, 14.169], [0.633, 4.732, 14.748], [6.006, 6.876, 14.596], [7.699, 8.609, 19.761], [2.31, 7.028, 15.565], [8.759, 5.26, 16.348], [3.153, 3.17, 15.76], [2.041, 2.829, 11.468], [6.456, 8.486, 17.914], [2.425, 5.058, 15.958], [2.862, 10.101, 17.636], [6.069, 8.696, 15.812], [10.237, 1.458, 14.5], [6.748, 2.622, 13.289]]}, "run_times": ["melt and quench of 2 cells with the learned potential PET-MAD, 64 runs (164 atoms): 3,988 to 5,623 s each on 4 vCPUs (AMD EPYC).", "r²SCAN relaxation, 127 runs (164 atoms): 100 to 1,087 s each on 16 vCPUs (AMD EPYC, Intel Xeon).", "HSE06 single point, 4 runs (164 atoms): 388 to 533 s each on 16 vCPUs (AMD EPYC)."]}